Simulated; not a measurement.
{"formula": "EuVO4", "space_group": "I4_1/a", "property": "effective masses", "method": {"name": "r²SCAN without spin–orbit coupling or phonons, as the bare bands' conductivity masses, averaged over each edge's carriers at 300 K", "program": "The DFT code and BoltzTraP2 26.3.1", "known_error": "We have no test on magnets or on bands as narrow as its electrons' and holes', whose masses depend strongly on the functional, and whose real carriers often hop as small polarons."}, "notes": ["A carrier's mass is the harmonic mean over directions.", "The distance to the next band is the least at one k-point, among the states within 0.1 eV of the edge.", "A density-of-states mass is that of one band with both spins which would hold as many carriers.", "Spin–orbit coupling on its heavy atoms can change the masses markedly.", "The moments are held in their order, which a real crystal may have lost at 300 K. Another order, even of nearly the same energy, can halve or double a heavy mass.", "Coordinates of k are in the reciprocal axes of the conventional cell.", "The remaining notes are on the crystal's structure and ground state.", "A real form can lie above another if it is made at high pressure or temperature. DFT can also misrank two forms, as r²SCAN puts rutile above anatase, and hcp Co above bcc.", "r²SCAN puts Eu's filled 4f levels too high, which narrows the gap of a compound of divalent Eu or closes it, and its volume can be 5% too small. It also binds trivalent Eu too weakly, by about 0.6 eV for each Eu atom beyond its usual error, in our test against measurement.", "Beside the open 4f shell of trivalent Ce, Eu or Yb, the gap in r²SCAN usually opens at the 4f levels, and was 4 to 8 times too narrow in our tests on five oxides.", "r²SCAN can choose the wrong magnetic order, or give one to a crystal that really has none."], "caution": "Some of these results are doubtful; see the notes after them.", "structure": {"origin_choice": 2, "cell": {"a": 5.094, "c": 11.4}, "sites": [["Eu", "4a", 0, 0.25, 0.125], ["V", "4b", 0, 0.25, 0.625], ["O", "16f", 0.1404, 0.0007, 0.7054]], "relaxed_in": "r²SCAN", "starting_structure": "a calculated one from the Materials Project"}, "values": {"electron_mass_mₑ": 15, "electron_masses_by_direction_mₑ": {"in the ab plane": 14, "along c": 16}, "electron_density_of_states_mass_mₑ": 13, "effective_density_of_conduction_states_at_300_K_per_cm3": 1.1e+21, "conduction_bottom_at": "near k = (0.31, 0, 0)", "distance_to_the_next_conduction_band_of_its_spin_eV": 0.0, "distance_to_the_conduction_bottom_of_the_other_spin_eV": 2.78, "hole_mass_mₑ": 4.0, "hole_masses_by_direction_mₑ": {"in the ab plane": 3.3, "along c": 7.4}, "hole_density_of_states_mass_mₑ": 4.9, "effective_density_of_valence_states_at_300_K_per_cm3": 2.7e+20, "valence_top_at": "Γ", "distance_to_the_next_valence_band_of_its_spin_eV": 0.0, "distance_to_the_valence_top_of_the_other_spin_eV": 0.16}, "ground_state": {"method": "r²SCAN", "program": "dft", "energy_above_hull_meV_per_atom": 12, "magnetic_order": "ferromagnetic", "kind_of_order_is_decided_in_this_method": false}, "notes_on_the_results": {"notes": ["Two bands of one spin meet at the valence top.", "HSE06 puts the conduction bottom at Γ, so the electrons' masses may differ from these.", "The gap of these bands, 0.46 eV, is well under HSE06's, 2.98, so their edges may be other states than the real ones, or have other shapes.", "The remaining notes are on the crystal's structure and ground state.", "The crystal lies 12 meV per atom above another structure of this formula, one from the Materials Project in space group I4_1/amd.", "Its Eu has a moment of about 6 μB, which marks it as trivalent, or nearly so. The real trivalent ion has no moment in its ground state, since its orbital moment, which is left out here, cancels its spin. r²SCAN also puts its one empty majority-spin 4f level at or just above the Fermi level, which closes any real gap or makes it far too narrow.", "The magnetic order is undecided, since the lowest states are too close to rank with confidence.", "The gap depends on the order: in r²SCAN and on the same k-points, another state, with opposed spins and no net moment, has a gap that is 0.08 eV wider."]}, "run_times": {"this_property": ["r²SCAN single point with band energies, 5 runs (12 atoms, 256 k-points, spin-polarised): from 13 s (bands at 205 k-points) to 24 s (bands at 320 k-points) on 16 vCPUs (AMD EPYC), summing to 88 s.", "BoltzTraP2, band interpolation and Boltzmann transport (12 atoms, 11 bands, 528 irreducible k-points): 10 s on 4 vCPUs (Intel Xeon).", "Together these used 24 vCPU-minutes."]}}